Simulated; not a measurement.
{"formula": "Sr5Ca3Mn3Ti5O24", "space_group": "P1", "property": "relaxed structure and formation energy", "method": {"name": "r²SCAN+U (U = 1.7 eV on Mn and 1.4 eV on Ti)", "program": "dft", "known_error": "On oxides and halides with a U in our tests, it missed measured formation enthalpies by 0.03 eV per atom and volumes by 1% on average. Its competing phases and elements may have used any of our builds. Put on one zero, their energies agreed within 0.13 meV per atom in nine of ten, but about one magnetic run in fifty ended in another state."}, "notes": ["The hull is built from a list of measured and predicted phases of these elements, in the same method. Most of those were relaxed by a learned potential and then loosely by DFT, which in a few left the potential's cell as it was.", "The energies of the metals with a U, and of O₂, F₂ and Cl₂, each have a shift that is fitted to measured formation enthalpies.", "A label such as Sr1 counts that element's sites, in the structure's order.", "The formation energy is relative to fcc Sr (ferromagnetic in r²SCAN, unlike the real metal; the moments lower that metal by about 8 meV per Sr atom), fcc Ca, Mn's fitted energy, Ti's fitted energy and O₂'s fitted energy.", "In our tests on oxides, the gap in r²SCAN with a U missed measured ones by 0.5 eV on average, and was about as often too wide as too narrow.", "r²SCAN+U can choose the wrong magnetic order, or give one to a crystal that really has none."], "caution": "Some of these results are doubtful; see the notes after them.", "values": {"formation_energy_eV_per_atom": -3.099, "energy_above_hull_meV_per_atom": 21, "band_gap_eV": 1.21, "gap_is_direct": true, "least_direct_gap_eV": 1.21, "density_g_per_cm3": 4.94, "volume_Å3_per_atom": 11.32, "magnetic_order": "ferrimagnetic", "kind_of_order_is_decided_in_this_method": false, "net_moment_μB_per_formula_unit": 3.0, "dimensions_of_bonding": 3, "is_polar": true, "nearest_neighbours_Å": {"Mn–O": 1.88, "Ti–O": 1.91, "Ca–O": 2.41, "Sr–O": 2.48}, "neighbours": {"Sr1, Sr2 and Sr3": "12 O at 2.48 to 3.08 Å [SrO₁₂ cuboctahedron]", "Sr4": "12 O at 2.52 to 2.96 Å [SrO₁₂ cuboctahedron]", "Sr5": "11 O at 2.53 to 2.97 Å [1 more O at 3.16 Å]", "Ca1 and Ca2": "12 O at 2.41 to 3.05 Å [distorted CaO₁₂ cuboctahedron]", "Ca3": "10 O at 2.47 to 2.86 Å [2 more O at 3.15 to 3.20 Å]", "Mn1, Mn2 and Mn3": "6 O at 1.88 to 1.95 Å [MnO₆ octahedron]", "Ti1, Ti2, Ti3, Ti4 and Ti5": "6 O at 1.91 to 1.99 Å [TiO₆ octahedron]", "O1": "2 Mn at 1.91 Å (166° apart), 3 Ca (1 at 2.45, 1 at 2.61 and 1 at 2.64 Å) and 1 Sr at 2.96 Å", "O2": "2 Mn at 1.93 and 1.94 Å (168° apart), 1 Ca at 2.47 Å and 3 Sr (1 at 2.66, 1 at 2.74 and 1 at 2.88 Å)", "O3, O9, O10 and O11": "1 Mn at 1.89 to 1.92 Å, 1 Ti at 1.97 to 1.99 Å (Mn–O–Ti 164 to 172°), 3 Sr at 2.52 to 3.04 Å and 1 Ca at 2.47 to 2.64 Å", "O4": "1 Mn at 1.88 Å, 1 Ti at 1.94 Å (Mn–O–Ti 167°), 3 Ca (1 at 2.48, 1 at 2.63 and 1 at 2.68 Å) and 1 Sr at 2.96 Å", "O5, O23 and O24": "1 Mn at 1.89 Å, 1 Ti at 1.94 to 1.95 Å (Mn–O–Ti 168 to 170°), 2 Sr at 2.51 to 2.75 Å and 2 Ca at 2.62 to 2.96 Å", "O6": "2 Mn at 1.94 and 1.95 Å (171° apart) and 4 Sr at 2.55 to 2.84 Å", "O7": "2 Mn at 1.91 and 1.92 Å (171° apart), 2 Ca at 2.52 and 2.75 Å and 2 Sr at 2.56 and 2.78 Å", "O8": "1 Mn at 1.91 Å, 1 Ti at 1.98 Å (Mn–O–Ti 170°) and 4 Sr at 2.56 to 2.86 Å", "O12": "2 Ti at 1.95 Å (164° apart), 1 Ca at 2.47 Å and 3 Sr (2 at 2.73 and 1 at 3.07 Å)", "O13 and O14": "2 Ti at 1.96 to 1.97 Å (164 to 165° apart) and 4 Sr at 2.53 to 3.02 Å", "O15, O18 and O19": "2 Ti at 1.92 to 1.95 Å (157 to 159° apart), 2 Ca (1 at 2.41 to 2.44 and 1 at 2.85 to 2.86 Å) and 1 Sr at 2.61 to 2.76 Å", "O16": "2 Ti at 1.94 Å (159° apart), 2 Ca at 2.47 and 2.53 Å and 2 Sr at 2.97 and 3.08 Å", "O17": "2 Ti at 1.95 Å (161° apart) and 3 Sr (1 at 2.48, 1 at 2.73 and 1 at 2.78 Å)", "O20": "2 Ti at 1.94 and 1.95 Å (164° apart), 3 Sr (1 at 2.53, 1 at 2.56 and 1 at 2.93 Å) and 1 Ca at 2.98 Å", "O21": "2 Ti at 1.91 and 1.95 Å (165° apart), 2 Sr at 2.53 and 2.76 Å and 2 Ca at 2.64 and 3.00 Å", "O22": "1 Mn at 1.89 Å, 1 Ti at 1.97 Å (Mn–O–Ti 166°), 2 Sr at 2.53 and 2.78 Å and 2 Ca at 2.57 and 2.97 Å"}, "shortest_distances_of_other_pairs_Å": {"Ca–Mn": 3.19, "Ca–Ti": 3.23, "Sr–Mn": 3.27, "Sr–Ti": 3.29, "Ca–Ca": 3.67, "Sr–Sr": 3.76, "Sr–Ca": 3.76, "Ti–Ti": 3.78, "Mn–Mn": 3.79, "Mn–Ti": 3.8}, "lowest_mixture_of_other_formulas": [{"formula": "Sr3MnTi2O9", "space_group": "P-3m1", "share_of_atoms": 0.625, "formation_energy_eV_per_atom": -3.16, "structure_is_from": "Alexandria"}, {"formula": "CaTiO3", "space_group": "Pnma", "share_of_atoms": 0.208, "formation_energy_eV_per_atom": -3.455, "structure_is_from": "the Materials Project"}, {"formula": "Ca2Mn3O8", "space_group": "C2/m", "share_of_atoms": 0.108, "formation_energy_eV_per_atom": -2.432, "structure_is_from": "the Materials Project"}, {"formula": "Ca2MnO4", "space_group": "I4_1/acd", "share_of_atoms": 0.058, "formation_energy_eV_per_atom": -2.784, "structure_is_from": "the Materials Project"}], "energy_above_that_mixture_meV_per_atom": 21}, "structure": {"cell": {"a": 7.692, "b": 7.676, "c": 7.668, "alpha": 90, "beta": 90.01, "gamma": 89.88}, "sites": [["Sr", "1a", 0, 0, 0], ["Sr", "1a", 0.0058, -0.0099, 0.5029], ["Sr", "1a", 0.4952, -0.0131, 0.5029], ["Sr", "1a", 0.5009, 0.4938, 0.5028], ["Sr", "1a", 0.4882, 0.9961, 0.9996], ["Ca", "1a", 0.012, 0.4871, 0.5055], ["Ca", "1a", 0.0028, 0.5065, 1.0005], ["Ca", "1a", 0.4798, 0.5041, 0.9998], ["Mn", "1a", 0.2478, 0.2485, 0.7524], ["Mn", "1a", 0.2468, 0.7429, 0.7525], ["Mn", "1a", 0.2465, 0.7434, 0.2505], ["Ti", "1a", 0.2469, 0.2487, 0.2504], ["Ti", "1a", 0.7496, 0.249, 0.251], ["Ti", "1a", 0.7503, 0.2492, 0.7525], ["Ti", "1a", 0.7506, 0.7415, 0.251], ["Ti", "1a", 0.7505, 0.7418, 0.7524], ["O", "1a", 0.2242, 0.496, 0.7705], ["O", "1a", 0.2284, 0.7249, 0.5024], ["O", "1a", 0.2705, 0.2612, 0.5059], ["O", "1a", 0.223, 0.5002, 0.2363], ["O", "1a", 0.224, 0.2382, 0.9975], ["O", "1a", 0.2629, -0.0052, 0.7401], ["O", "1a", 0.2633, 0.7513, 0.0014], ["O", "1a", 0.2652, 0.9915, 0.262], ["O", "1a", 0.4945, 0.2691, 0.7809], ["O", "1a", 0.4924, 0.7236, 0.2599], ["O", "1a", 0.4919, 0.7271, 0.7436], ["O", "1a", 0.4983, 0.2728, 0.2235], ["O", "1a", 0.7341, -0.0044, 0.2188], ["O", "1a", 0.7378, -0.0045, 0.7841], ["O", "1a", 0.7806, 0.285, 0.001], ["O", "1a", 0.7358, 0.6989, 0.0014], ["O", "1a", 0.7232, 0.2155, 0.5023], ["O", "1a", 0.7753, 0.4963, 0.2938], ["O", "1a", 0.7704, 0.496, 0.7106], ["O", "1a", 0.7547, 0.7775, 0.5021], ["O", "1a", 1.001, 0.2303, 0.2767], ["O", "1a", 1.0047, 0.2346, 0.7247], ["O", "1a", 1.0024, 0.7567, 0.7687], ["O", "1a", 1.0022, 0.7621, 0.2342]], "relaxed_in": "r²SCAN+U (U = 1.7 eV on Mn and 1.4 eV on Ti)", "before_relaxation": {"source": "a calculated one from the Materials Project", "space_group": "P1", "cell": {"a": 7.766, "b": 7.801, "c": 7.806, "alpha": 90, "beta": 89.99, "gamma": 89.99}, "sites": [["Sr", "1a", 0, 0, 0], ["Sr", "1a", 0, 0, 0.5032], ["Sr", "1a", 0.4904, 0.0002, 0.5033], ["Sr", "1a", 0.4902, 0.5035, 0.5036], ["Sr", "1a", 0.4906, 0.9999, 1], ["Ca", "1a", 0.0027, 0.5046, 0.5049], ["Ca", "1a", 0.0037, 0.5046, 0.9982], ["Ca", "1a", 0.487, 0.5048, 0.9987], ["Mn", "1a", 0.2448, 0.2539, 0.752], ["Mn", "1a", 0.245, 0.7502, 0.7521], ["Mn", "1a", 0.2449, 0.7508, 0.251], ["Ti", "1a", 0.2444, 0.2561, 0.2502], ["Ti", "1a", 0.746, 0.2544, 0.2507], ["Ti", "1a", 0.7467, 0.2542, 0.7525], ["Ti", "1a", 0.7466, 0.7491, 0.2508], ["Ti", "1a", 0.7467, 0.7493, 0.7525], ["O", "1a", 0.2406, 0.5012, 0.7559], ["O", "1a", 0.2405, 0.7465, 0.5012], ["O", "1a", 0.2425, 0.2562, 0.5046], ["O", "1a", 0.2429, 0.5045, 0.2495], ["O", "1a", 0.2444, 0.2574, 0.9988], ["O", "1a", 0.2452, 0.0023, 0.752], ["O", "1a", 0.2452, 0.743, 0.0021], ["O", "1a", 0.2446, 0.9988, 0.2507], ["O", "1a", 0.4918, 0.2558, 0.754], ["O", "1a", 0.4919, 0.7479, 0.2494], ["O", "1a", 0.4919, 0.7477, 0.7541], ["O", "1a", 0.494, 0.2552, 0.2499], ["O", "1a", 0.746, 0.0014, 0.2508], ["O", "1a", 0.7459, 0.0014, 0.7525], ["O", "1a", 0.7461, 0.2562, 0.0015], ["O", "1a", 0.7461, 0.747, 0.0013], ["O", "1a", 0.7471, 0.2554, 0.5019], ["O", "1a", 0.7468, 0.5018, 0.25], ["O", "1a", 0.7469, 0.502, 0.7534], ["O", "1a", 0.7472, 0.7479, 0.502], ["O", "1a", 0.9962, 0.2559, 0.2507], ["O", "1a", 0.9984, 0.257, 0.7525], ["O", "1a", 0.9983, 0.7463, 0.7525], ["O", "1a", 0.9984, 0.7465, 0.2507]]}}, "notes_on_the_results": {"notes": ["DFT reaches this structure both by itself and after a learned potential has taken the relaxation's first steps. No distortion of lower symmetry was looked for, except any that an order of spins or orbitals brings, so the crystal may be unstable against one.", "The crystal's relaxation moved far from the starting structure.", "Through its 11 to 12 O, each Sr shares faces with 2 to 6 Sr, 0 to 4 Ca, 3 Mn and 3 to 5 Ti, edges with 0 to 2 Ti, and corners with 4 to 8 Sr and 3 to 8 Ca. Through its 12 O, Ca1 shares faces with 4 Sr, 2 Ca, 3 Mn and 5 Ti, and corners with 8 Sr and 2 Ca. Through its 12 O, Ca2 shares faces with 2 Sr, 3 Ca, 3 Mn and 5 Ti, an edge with 1 Ca, and corners with 11 Sr. Through its 10 O, Ca3 shares faces with 4 Sr, 1 Ca, 3 Mn and 1 Ti, edges with 1 Ca and 4 Ti, and corners with 8 Sr and 2 Ca. Through their 6 O, Mn1 and Mn3 each share faces with 5 Sr and 3 Ca, and corners with 2 Mn (Mn–O–Mn 166 to 171°) and 4 Ti. Through its 6 O, Mn2 shares faces with 5 Sr and 3 Ca, and corners with 4 Mn (Mn–O–Mn 166 to 171°) and 2 Ti. Through its 6 O, each Ti shares faces with 4 to 5 Sr and 2 to 3 Ca, edges with 0 to 1 Sr and 0 to 1 Ca, and corners with 0 to 4 Mn and 2 to 6 Ti (Ti–O–Ti 157 to 165°).", "No other structure of this formula was found to lie lower.", "The magnetic order is undecided, since the lowest states are too close to rank with confidence.", "Occupations of the d shells' natural orbitals, out of 1 for each spin, with U = 1.7 eV on Mn and 1.4 eV on Ti: Mn1, majority 0.99 × 3, 0.47, 0.46 and minority 0.33, 0.30, 0.15 × 3; Mn2, majority 0.99 × 3, 0.47, 0.46 and minority 0.32, 0.30, 0.16 × 2, 0.15; Mn3, majority 0.99 × 3, 0.47, 0.46 and minority 0.33, 0.30, 0.15 × 3; Ti1, 0.29, 0.27, 0.19 × 3 in both spins. Other sites are left out.", "The band gap is direct, at Γ. Both edges of the gap belong to the minority spin."]}, "run_times": {"relaxation_and_ground_state": ["The learned potential PET-OMat, first guess at the structure, which DFT may not use (40 atoms): 27 s on 4 vCPUs (AMD EPYC).", "r²SCAN+U single point, 124 runs: from 25 s (40 atoms, 36 k-points, light settings) to 4.4 min (80 atoms, 48 k-points, spin-polarised) on 16 vCPUs, summing to 2.6 h.", "r²SCAN+U search for the lowest filling of the orbitals, 2 runs (40 atoms, 8 k-points, spin-polarised, light settings): 79 to 87 s each on 16 vCPUs (AMD EPYC).", "r²SCAN+U relaxation, 7 runs (spin-polarised): from 94 s (40 atoms, 3×3×3 k-mesh, 6 steps) to 5.6 min (40 atoms, 48 k-points, 14 steps) on 16 vCPUs, summing to 19 min.", "r²SCAN+U single point with band energies, 2 runs (40 atoms, 96 k-points, spin-polarised): 2.1 min (bands at 7 k-points) and 3.3 min (bands at 68 k-points) on 16 vCPUs (AMD EPYC).", "Together these used 49 vCPU-hours."]}}